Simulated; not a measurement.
{"formula": "AlVO4", "space_group": "I-4", "property": "Seebeck coefficient against doping and temperature", "of": {"carriers": "holes"}, "method": {"name": "Boltzmann equation at a constant relaxation time, on HSE06's bands with spin–orbit coupling, as our own script fitted them to its levels and r²SCAN's", "program": "The DFT code and BoltzTraP2 26.3.1", "known_error": "In our only tests with gaps over 1 eV in r²SCAN, on three oxides and TiCoSb, whose gaps reach 2.2 eV, it fell short of all 14 measured coefficients, typically by a third."}, "notes": ["BoltzTraP2 interpolated the bands from 211 k-points that symmetry leaves distinct, and misses further points near the edges by about 1 meV.", "Each mass is that of one parabolic band with as many holes and the same conductivity or Seebeck coefficient.", "The values without an axis are for grains of all orientations side by side.", "While one sign of carrier conducts, the coefficient depends on how the relaxation time changes with energy, and not on its length. The second set of values has scattering in proportion to the density of states, which in doped crystals missed measurements by more, nearly always falling short, and sometimes had the wrong sign.", "Doping only moves the Fermi level in the static crystal's bands, which is crude at 10²¹ per cm³. Phonon drag and polarons are left out, and whether the crystal can be so doped or so heated isn't calculated.", "The remaining notes are on the crystal's structure and ground state.", "In our tests on thirteen oxides of pentavalent V, the gap in r²SCAN was from 13% narrower than the measured one to 30% wider, and more often wider."], "caution": "Some of these results are doubtful; see the notes after them.", "structure": {"cell": {"a": 5.547, "c": 7.937}, "sites": [["Al", "2a", 0, 0, 0], ["V", "2c", 0, 0.5, 0.25], ["O", "8g", 0.0438, 0.2536, 0.1267]], "relaxed_in": "r²SCAN", "starting_structure": "a calculated one from the Open Quantum Materials Database"}, "values": {"net_doping_per_cm3": [1e+18, 1e+19, 1e+20, 1e+21], "seebeck_coefficient_microvolt_per_K": {"300 K": [774, 576, 377, 179], "600 K": [829, 630, 432, 233], "900 K": [859, 660, 462, 263]}, "seebeck_coefficient_with_scattering_by_density_of_states_microvolt_per_K": {"300 K": [751, 553, 357, 172], "600 K": [822, 624, 425, 229], "900 K": [854, 656, 457, 259]}, "seebeck_coefficient_by_axis_microvolt_per_K": {"a": {"300 K": [774, 575, 377, 178], "600 K": [828, 630, 431, 232], "900 K": [858, 659, 461, 262]}, "c": {"300 K": [775, 576, 378, 180], "600 K": [830, 632, 434, 235], "900 K": [860, 662, 464, 265]}}, "conductivity_over_relaxation_time_1e18_per_ohm_m_s": {"300 K": [0.012, 0.12, 1.2, 12], "600 K": [0.011, 0.11, 1.1, 11], "900 K": [0.01, 0.1, 1.0, 10]}, "conductivity_over_relaxation_time_by_axis_1e18_per_ohm_m_s": {"a": {"300 K": [0.012, 0.12, 1.2, 12], "600 K": [0.011, 0.11, 1.1, 11], "900 K": [0.011, 0.1, 1.0, 10]}, "c": {"300 K": [0.011, 0.11, 1.1, 11], "600 K": [0.01, 0.1, 1.0, 10], "900 K": [0.0095, 0.095, 0.95, 9.3]}}, "fermi_level_below_the_valence_band_top_eV": {"300 K": [-0.17, -0.11, -0.05, 0.03], "600 K": [-0.38, -0.26, -0.14, -0.02], "900 K": [-0.62, -0.44, -0.26, -0.07]}, "conductivity_mass_in_electron_masses": {"300 K": [2.4, 2.4, 2.4, 2.4], "600 K": [2.6, 2.6, 2.6, 2.6], "900 K": [2.8, 2.8, 2.8, 2.8]}, "seebeck_mass_in_electron_masses": {"300 K": [8.8, 8.8, 8.7, 8.0], "600 K": [6.7, 6.7, 6.7, 6.4], "900 K": [5.6, 5.6, 5.6, 5.4]}, "highest_power_factor_over_relaxation_time_1e10_W_per_m_K2_s": {"300 K": 37, "600 K": 58, "900 K": 69}, "doping_at_that_power_factor_per_cm3": {"300 K": 1e+21, "600 K": 1e+21, "900 K": 1e+21}, "seebeck_coefficient_at_that_power_factor_microvolt_per_K": {"300 K": 179, "600 K": 233, "900 K": 263}, "gap_of_these_bands_eV": 5.01}, "ground_state": {"method": "r²SCAN", "program": "dft", "energy_above_hull_meV_per_atom": 40, "magnetic_order": "none"}, "notes_on_the_results": {"notes": ["The bands are r²SCAN's, corrected by a fit to HSE06's own levels at 62 k-points. Near the edges the fit misses a point that is left out of it by about 1 meV, on average.", "The bands have a gap of 5.01 eV, against a gap of 3.82 eV in r²SCAN with spin–orbit coupling.", "Within 0.3 eV of their top, the valence bands have maxima at Γ (one valley, shared by 2 bands) and at Γ (one valley, 0.09 eV lower).", "The highest power factor is sought among the dopings of 10¹⁷ to 10²¹ per cm³ that give the coefficient the carriers' own sign, and leave the Fermi level within 0.5 eV of the gap. At 300, 600 and 900 K it is still rising at one of those limits.", "The remaining notes are on the crystal's structure and ground state.", "The crystal's relaxation moved far from the starting structure.", "The crystal lies 40 meV per atom above another structure of this formula, one from the Materials Project in space group P-1."]}, "run_times": {"this_property": ["r²SCAN+SOC single point with band energies, 2 runs (6 atoms, 4×4×4 k-mesh): 5 s (bands at 48 k-points) and 18 s (bands at 188 k-points) on 16 vCPUs.", "r²SCAN+SOC single point with band energies, 2 runs (6 atoms, 4×4×4 k-mesh): 8 s (bands at 14 k-points) and 19 s (bands at 15 k-points) on 4 vCPUs (Intel Xeon).", "Gaussian-process model of a hybrid's correction to the bands, 3 runs: 1 to 3 s each on 4 vCPUs (AMD EPYC), summing to 6 s.", "HSE06+SOC single point with band energies, 2 runs (6 atoms, 4×4×4 k-mesh, light settings): 55 s (bands at 20 k-points) and 79 s (bands at 28 k-points) on 16 vCPUs (Intel Xeon).", "BoltzTraP2, band interpolation and Boltzmann transport (6 atoms, 12 bands, 211 irreducible k-points): 9 s on 4 vCPUs (AMD EPYC).", "BoltzTraP2, band interpolation and search for valleys (6 atoms, 12 bands, 211 irreducible k-points): 3 s on 4 vCPUs (AMD EPYC).", "Together these used 45 vCPU-minutes."]}}